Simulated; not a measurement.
{"formula": "Y2AlSb", "space_group": "Amm2", "property": "optical response and colour of a metal", "method": {"name": "r²SCAN+rVV10", "program": "dft", "known_error": "In our tests on 21 metals, its reflectance near 633 nm missed the measured one by 4 percentage points in the median, but by 19 to 28 in copper, TiN and AuAl₂, and in an earlier test by 38 in VN."}, "notes": ["The spectrum is that of independent particles, without local fields or spin–orbit coupling. The free electrons' damping isn't calculated, but taken as 0.1 eV. The transitions between bands are smeared by 0.1 eV, and their lifetimes, which would smooth peaks and dips, are left out.", "A reflectance is a flat surface's at normal incidence, and the colour is that of its mirror reflection in daylight. They and ε are means over polarisations. The film is free-standing and has that mean ε, and the sunlight is AM1.5G. The sphere is far smaller than the wavelength, and a value for a range is a mean over photon energy. The dip is the lowest clear local minimum from 390 to 750 nm, and its place is only rough.", "The lowest plasmon is taken as the first energy at which ε₁ rises through zero with an ε₂ under 2, or under 5 if that zero is sharp. The strongest peak of energy loss can lie far higher. Over 8 eV ε₁ often grazes zero, so the plasmon can be many eV wide, and another zero could have counted. Its energy hasn't been tested against measurement."], "structure": {"cell": {"a": 4.132, "b": 4.422, "c": 11.187}, "sites": [["Y", "2a", 0, 0, 0], ["Y", "2b", 0.5, 0, 0.2805], ["Al", "2a", 0, 0, 0.7332], ["Sb", "2b", 0.5, 0, 0.5613]], "relaxed_in": "r²SCAN+rVV10", "starting_structure": "a calculated one from the Alexandria database"}, "values": {"unscreened_plasma_energy_of_free_electrons_eV": 3.55, "least_unscreened_plasma_energy_over_polarisations_eV": 2.05, "polarisation_of_plasmon_and_onset": "along a", "lowest_plasmon_eV": 14.57, "interband_onset_eV": null, "reflectance_percent": {"450 nm": 42, "550 nm": 37, "633 nm": 38, "650 nm": 38}, "permittivity_at_633_nm": {"ε1": 5.7, "ε2": 11}, "dip_in_reflectance": {"wavelength_nm": 570, "reflectance_percent": 37}, "interband_ε2": {"0.5 eV": 14, "0.75 eV": 32, "1 eV": 20, "1.25 eV": 12, "1.5 eV": 10, "2 eV": 11, "3 eV": 14, "5 eV": 9.3}, "colour_CIELAB": {"L*": 68, "a*": 1, "b*": -5, "C*": 5}, "sunlight_absorbed_by_an_opaque_piece_percent": 54, "daylight_through_a_10_nm_film_percent": 37, "width_of_hyperbolic_range_eV": 0.15, "absorption_of_a_small_sphere_in_water_um2_per_um3": {"400 to 700 nm": 13, "700 to 1350 nm": 8.6}, "mean_interband_ε2_from_800_to_2500_nm": 19}, "ground_state": {"method": "r²SCAN+rVV10", "program": "dft", "energy_above_hull_meV_per_atom": 95, "magnetic_order": "none"}, "notes_on_the_results": {"notes": ["The free electrons' plasma energy is 3.55 eV (5.1 along a, 2.0 along b and 2.7 along c). The plasmon is given for light polarised along a, where the crystal conducts best. That polarisation's ε₁ first rises through zero at 1.44 eV, but with an ε₂ of 8.6 that is too damped to count as a plasmon. The lowest zero that is sharp, or has little loss, is the plasmon at 14.57 eV.", "Up to 8 eV, the mean ε₂ of the transitions between bands has local peaks of 33 at 0.7 eV and 14 at 3.0 eV. For light polarised along a, the ε₂ of the transitions between bands is already over 1 at 0.3 eV, the lowest energy that is looked at, so no onset is given. A clear window, in which it stays under 1 just above the plasmon, is looked for only where the plasmon lies under 5 eV.", "Between 0.5 and 5 eV, a small sphere of it in water absorbs with its most prominent peak at 1.35 eV, where its cross-section for each volume is 12 μm² per μm³ and ε is −2.1 + 8.8i for the polarisation that absorbs most. By 5 eV that cross-section has risen further, to 52. The sphere's plasmon needs ε₁ near −3.5 and a small ε₂.", "From 0.44 eV to 0.59 eV the crystal is hyperbolic: ε₁ is negative for one polarisation and positive for another, and in both larger in size than ε₂. The loss matters least at 0.52 eV, where ε is −82 + 27i along a, 20 + 18i along b and 37 + 28i along c. Its lower end is set by the positive ε₁, and just beyond it ε is 14 + 14i along b. Its upper end is set by the positive ε₁, and just beyond it ε is 45 + 47i along c."]}, "run_times": {"this_property": ["r²SCAN+rVV10 single point with independent-particle optics (4 atoms, 576 k-points, 288-point k-mesh for the optics, 60 bands, k·p interpolation between the k-points): 41 s on 4 vCPUs (AMD EPYC)."]}}